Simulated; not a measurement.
{"formula": "C12H20S6", "space_group": "I4_1/a", "property": "electric field gradients and quadrupole couplings", "method": {"name": "r²SCAN+rVV10", "program": "dft", "known_error": "In our tests on 74 crystals, 83 quadrupole couplings of various elements lay typically 10% from the measured ones, and within 25% four times in five, though small ones can be far off."}, "notes": ["The gradients are for atoms at rest. Vzz is the tensor's principal value of largest size. A coupling is the size of eQVzz/h, for the isotope's tabulated quadrupole moment Q (Stone, IAEA, INDC(NDS)-0833, 2021). A site's number counts its element's sites in the structure's order.", "Our tests had no ²H. Where water or a CH₃, NH₃ or NH₄ group turns, a measured coupling is an average, and can be far smaller.", "The remaining notes are on the crystal's structure and ground state.", "In a crystal of molecules, the gap in r²SCAN+rVV10 was typically 35 to 45% narrower than by G₀W₀ in our tests."], "values": {"sites": {"C1": {"Vzz_1e21_V_per_m2": -2.24, "asymmetry": 0.04}, "C2": {"Vzz_1e21_V_per_m2": 0.84, "asymmetry": 0.15}, "C3": {"Vzz_1e21_V_per_m2": 1.74, "asymmetry": 0.67}, "H1": {"Vzz_1e21_V_per_m2": 2.78, "asymmetry": 0.04, "isotope": "2H", "quadrupole_coupling_size_MHz": 0.192, "highest_NQR_line_MHz": 0.146}, "H2": {"Vzz_1e21_V_per_m2": 2.7, "asymmetry": 0.05, "isotope": "2H", "quadrupole_coupling_size_MHz": 0.187, "highest_NQR_line_MHz": 0.142}, "H3": {"Vzz_1e21_V_per_m2": 2.83, "asymmetry": 0.02, "isotope": "2H", "quadrupole_coupling_size_MHz": 0.195, "highest_NQR_line_MHz": 0.147}, "H4": {"Vzz_1e21_V_per_m2": 2.81, "asymmetry": 0.04, "isotope": "2H", "quadrupole_coupling_size_MHz": 0.194, "highest_NQR_line_MHz": 0.147}, "H5": {"Vzz_1e21_V_per_m2": 2.61, "asymmetry": 0.05, "isotope": "2H", "quadrupole_coupling_size_MHz": 0.181, "highest_NQR_line_MHz": 0.138}, "S1": {"Vzz_1e21_V_per_m2": -27.6, "asymmetry": 0.39, "Vzz_axis": "at right angles to c", "isotope": "33S", "quadrupole_coupling_size_MHz": 46.4, "highest_NQR_line_MHz": 23.8}, "S2": {"Vzz_1e21_V_per_m2": -27.4, "asymmetry": 0.4, "Vzz_axis": "at 89° to its shortest bond (to C)", "isotope": "33S", "quadrupole_coupling_size_MHz": 46.1, "highest_NQR_line_MHz": 23.6}}}, "structure": {"origin_choice": 2, "cell": {"a": 8.858, "c": 20.043}, "sites": [["C", "16f", 0.0971, 0.1206, 0.1746], ["C", "16f", 0.1401, 0.4754, 0.5644], ["C", "16f", 0.1792, 0.0091, 0.2209], ["H", "16f", 0.0612, 0.0445, 0.4069], ["H", "16f", 0.0926, 0.4549, 0.7482], ["H", "16f", 0.0757, 0.4128, 0.5272], ["H", "16f", 0.1436, 0.059, 0.6517], ["H", "16f", 0.1742, 0.5002, -0.0044], ["S", "8e", 0, 0.25, 0.0191], ["S", "16f", 0.0336, 0.9912, 0.8752]], "relaxed_in": "r²SCAN+rVV10", "starting_structure": "a measured one from the Crystallography Open Database"}, "ground_state": {"method": "r²SCAN+rVV10", "program": "dft", "energy_above_hull_meV_per_atom": 104, "magnetic_order": "none"}, "notes_on_the_results": {"notes": ["By Löwdin's projections, S1's p orbital along the axis of Vzz holds 1.86 electrons, and the two across it 1.12 each on average; S2's p orbital along the axis of Vzz holds 1.87 electrons, and the two across it 1.13 each on average. These counts move charge from anions to cations, so they compare only between sites with like neighbours, and to about 0.03 electron. In our tests such counts followed large changes of a gradient, but not always those of about 10%."]}, "run_times": {"this_property": ["r²SCAN+rVV10 single point with electric field gradients (76 atoms, 75 k-points): 12 s on 16 vCPUs (AMD EPYC).", "r²SCAN+rVV10 single point (76 atoms, 75 k-points): 36 s on 16 vCPUs (Intel Xeon).", "Together these used 13 vCPU-minutes."]}}